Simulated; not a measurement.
{"material": "amorphous Si₃₇B₂₇Al₂₄Zn₁₂ oxide", "family": "silicate glasses and oxynitrides", "design": {"base": "Si", "second": "B", "second_percent": 27, "third": "Zn", "third_percent": 12, "fourth": "Al", "fourth_percent": 24, "nitrogen": 0}, "nominal_atomic_percent": {"Al": 9.14, "B": 10.29, "O": 61.9, "Si": 14.1, "Zn": 4.57}, "method": "One cell of this glass, which learned potentials quenched from the melt and DFT then relaxed. One cell's values scatter about the glass's. Springs kept the hot anions from pairing. So fast a quench leaves more disorder than a real glass has, and the composition may really crystallise or unmix. VASP then calculated the cells in r²SCAN+rVV10 at one k-point, without spin. A cell counts as relaxed if no force is over 0.15 eV/Å. A learned potential proposes how the ions follow a strain or a field, and directions in which it slides are pinned. That can leave one cell's modulus a fifth too high. The moduli are Voigt's averages, an upper bound. Neighbours are counted within 1.32 times the cation's usual distance to its three nearest anions, and their means are over the cations. The mean bond length averages each kind of bond's median. The formation energy is from the elements' crystals and molecules, whose runs had their own cutoff and k-meshes, with no correction. The electrons' responses are plain r²SCAN's. The spectrum is of independent electrons on a finer mesh, with the empty bands raised by HSE06's shift. Tauc's line is fitted where α is 30,000 to 200,000 per cm, and no gap is given where it ends well below the cells' lowest transitions. The index is at 633 nm, from ε∞ in a finite field, with that spectrum's dispersion.", "check_against_measurements": {"summary": "Against measurements on dense films and bulk glasses of oxides and oxynitrides, this method's mean error, and its root-mean-square error in a change, were: density 1% low and 5% (45 cases); Young's modulus 18% low and 21% (29 cases); index 1% high and 3% (34 cases); dielectric constant κ 3% low and 37% (76 cases); Tauc gap 13% low and 23% (31 cases, and 1 with no value). Over amorphous materials of all sorts, they were 1% high and 2% for 50 bond lengths, and 1% high and 13% for 53 coordination numbers. No formation energy or thermal conductivity was compared.", "properties": {"density": {"bar": "met", "least_change_taken_as_resolved": "12%"}, "Young's modulus": {"bar": "missed, with an error in a change of 21% (23% among films), against a bar of 11% and 64% for predicting no change", "least_change_taken_as_resolved": "26%"}, "refractive index": {"bar": "missed, with an error in a change of 4.1% among films, against a bar of 3.5% and 19% for predicting no change", "least_change_taken_as_resolved": "7%"}, "dielectric constant κ": {"bar": "missed, with an error in a change of 37% (45% among films), against a bar of 15% and 90% for predicting no change", "least_change_taken_as_resolved": "57%"}, "Tauc gap": {"bar": "missed, with an error in a change of 23%, against a bar of 9% and 39% for predicting no change", "least_change_taken_as_resolved": "26%"}, "mean bond length": {"bar": "missed, with an error in a change of 2.7% among films, against a bar of 2% and 22% for predicting no change", "least_change_taken_as_resolved": "4%"}, "mean coordination number": {"bar": "missed, with an error in a change of 13% (15% among films), against a bar of 10% and 69% for predicting no change", "least_change_taken_as_resolved": "17%"}}}, "atoms_in_the_cell": {"Al": 10, "B": 10, "O": 62, "Si": 14, "Zn": 4}, "density_g_per_cm3": 2.625, "youngs_modulus_gpa": 62.637, "mean_coordination": 3.868, "mean_bond_length_angstrom": 1.668, "formation_energy_ev_per_atom": -2.752, "static_dielectric_constant": 5.831, "refractive_index": 1.555, "tauc_gap_ev": 5.844, "bulk_modulus_gpa": 45.866, "shear_modulus_gpa": 24.614, "electronic_dielectric_constant": 2.387, "hse06_gap_between_levels_at_gamma_ev": 5.13, "failures": [], "structure_from_the_learned_potential": {"cubic_cell_side_angstrom": 10.879, "positions_angstrom": {"Al": [[0.486, 7.63, 9.122], [7.658, 3.709, 3.216], [4.09, 6.941, 5.387], [10.017, 7.547, 6.055], [3.24, 7.403, 2.246], [10.802, 9.937, 7.707], [9.373, 6.7, 2.447], [4.382, 10.635, 2.163], [7.459, 4.777, 0.23], [3.559, 3.912, 6.66]], "B": [[3.721, 4.739, 1.035], [10.26, 5.055, 7.922], [1.728, 8.057, 4.53], [9.177, 0.982, 8.647], [2.377, 10.112, 8.927], [0.726, 3.544, 6.529], [3.072, 0.503, 4.18], [5.138, 0.887, 10.561], [0.617, 7.907, 1.162], [5.404, 8.538, 1.301]], "O": [[6.595, 8.704, 9.506], [2.045, 7.028, 8.42], [0.657, 10.811, 6.315], [6.459, 9.381, 1.181], [4.757, 6.942, 8.811], [10.494, 5.755, 9.219], [7.772, 7.16, 3.005], [8.358, 1.991, 8.407], [8.819, 3.974, 10.111], [8.286, 7.067, 5.669], [10.319, 8.247, 7.721], [4.58, 4.657, 10.831], [4.369, 0.192, 0.529], [10.492, 5.931, 6.81], [0.319, 3.941, 7.769], [1.025, 4.276, 3.009], [3.263, 0.623, 5.397], [0.169, 10.521, 1.054], [9.286, 1.134, 1.47], [2.905, 0.344, 2.932], [1.999, 3.011, 6.421], [4.71, 2.067, 10.062], [7.008, 6.204, 10.221], [10.797, 3.716, 5.418], [1.08, 9.543, 8.966], [6.189, 0.964, 5.951], [9.37, 3.308, 3.285], [3.42, 9.213, 9.062], [9.96, 5.755, 3.894], [2.869, 3.657, 1.191], [9.887, 9.237, 5.308], [7.888, 10.728, 4.323], [3.674, 5.775, 1.888], [5.697, 7.002, 4.778], [10.795, 0.453, 3.743], [8.852, 4.627, 7.764], [2.524, 0.515, 8.64], [0.45, 4.225, 0.379], [5.076, 7.568, 0.437], [10.03, 0.887, 9.711], [3.25, 5.501, 6.02], [8.613, 9.895, 10.709], [0.923, 2.021, 1.828], [2.906, 7.451, 4.062], [4.468, 8.799, 2.288], [3.708, 8.061, 6.663], [6.964, 3.415, 7.002], [4.086, 3.89, 8.298], [10.628, 7.838, 2.223], [4.713, 3.185, 5.623], [1.953, 8.044, 1.368], [5.509, 0.445, 3.261], [7.37, 4.984, 4.472], [6.552, 3.787, 9.498], [6.9, 2.459, 4.307], [0.132, 7.691, 10.785], [0.89, 7.413, 5.368], [9.231, 10.808, 7.733], [9.181, 5.687, 0.933], [6.99, 4.036, 1.691], [1.487, 9.353, 4.208], [6.406, 0.409, 10.193]], "Si": [[1.324, 3.554, 1.586], [6.155, 2.62, 5.879], [10.053, 4.963, 10.624], [0.246, 10.187, 4.834], [4.886, 3.592, 9.631], [7.85, 3.525, 8.494], [9.705, 0.114, 0.237], [3.506, 7.817, 8.239], [5.896, 7.274, 9.914], [7.007, 9.833, 10.581], [10.771, 0.854, 2.172], [10.534, 4.247, 3.865], [6.606, 0.761, 4.33], [7.225, 6.664, 4.43]], "Zn": [[8.419, 10.462, 6.036], [8.673, 5.043, 5.902], [1.596, 6.166, 6.697], [2.262, 1.11, 6.934]]}}, "structure_relaxed_by_dft": {"cubic_cell_side_angstrom": 10.859, "positions_angstrom": {"Al": [[0.481, 7.611, 9.111], [7.63, 3.699, 3.199], [4.072, 6.95, 5.374], [9.988, 7.516, 6.048], [3.251, 7.391, 2.249], [10.777, 9.905, 7.684], [9.353, 6.691, 2.453], [4.36, 10.607, 2.152], [7.449, 4.762, 0.218], [3.548, 3.908, 6.632]], "B": [[3.733, 4.736, 1.049], [10.239, 5.043, 7.914], [1.709, 8.05, 4.509], [9.175, 0.99, 8.633], [2.38, 10.096, 8.934], [0.7, 3.516, 6.535], [3.077, 0.508, 4.169], [5.126, 0.88, 10.526], [0.615, 7.901, 1.173], [5.421, 8.52, 1.285]], "O": [[6.598, 8.684, 9.463], [2.044, 7.01, 8.419], [0.656, 10.803, 6.313], [6.474, 9.367, 1.158], [4.762, 6.92, 8.771], [10.489, 5.75, 9.208], [7.755, 7.166, 2.995], [8.361, 1.999, 8.38], [8.814, 3.966, 10.095], [8.261, 7.044, 5.66], [10.298, 8.215, 7.714], [4.573, 4.657, 10.806], [4.367, 0.171, 0.516], [10.493, 5.904, 6.795], [0.27, 3.887, 7.775], [1.028, 4.266, 3.028], [3.266, 0.628, 5.388], [0.181, 10.497, 1.057], [9.261, 1.13, 1.46], [2.89, 0.34, 2.923], [1.988, 3.007, 6.424], [4.694, 2.07, 10.053], [7.021, 6.187, 10.177], [10.761, 3.681, 5.414], [1.079, 9.527, 8.945], [6.183, 0.955, 5.948], [9.341, 3.295, 3.281], [3.419, 9.184, 9.079], [9.927, 5.739, 3.893], [2.877, 3.656, 1.209], [9.864, 9.22, 5.323], [7.87, 10.685, 4.307], [3.709, 5.77, 1.908], [5.673, 7.011, 4.763], [10.753, 0.468, 3.749], [8.815, 4.658, 7.764], [2.545, 0.522, 8.648], [0.458, 4.231, 0.401], [5.092, 7.55, 0.417], [10.04, 0.906, 9.692], [3.254, 5.502, 6.006], [8.616, 9.887, 10.648], [0.92, 2.019, 1.834], [2.898, 7.453, 4.051], [4.474, 8.779, 2.272], [3.68, 8.068, 6.65], [6.965, 3.418, 6.971], [4.086, 3.882, 8.267], [10.609, 7.832, 2.24], [4.7, 3.175, 5.6], [1.957, 8.026, 1.377], [5.478, 0.431, 3.264], [7.327, 4.979, 4.439], [6.543, 3.776, 9.484], [6.887, 2.446, 4.293], [0.126, 7.687, 10.774], [0.871, 7.395, 5.338], [9.212, 10.785, 7.728], [9.16, 5.68, 0.943], [6.966, 4.018, 1.672], [1.474, 9.353, 4.204], [6.394, 0.407, 10.142]], "Si": [[1.331, 3.55, 1.6], [6.143, 2.612, 5.863], [10.043, 4.965, 10.616], [0.23, 10.18, 4.834], [4.875, 3.588, 9.609], [7.844, 3.526, 8.486], [9.707, 0.117, 0.226], [3.5, 7.804, 8.23], [5.903, 7.252, 9.873], [7.009, 9.818, 10.534], [10.745, 0.853, 2.174], [10.505, 4.231, 3.87], [6.591, 0.747, 4.32], [7.201, 6.663, 4.415]], "Zn": [[8.388, 10.455, 6.038], [8.594, 5.002, 5.904], [1.595, 6.166, 6.676], [2.272, 1.105, 6.936]]}}, "run_times": ["melt and quench on the learned potential PET-MAD-S 1.6 (with VASP's single points, to correct its pressure), 6 runs (97 to 102 atoms): 2,812 to 7,264 s each on 4 vCPUs (AMD EPYC, Intel Xeon).", "r²SCAN+rVV10 relaxation in VASP, 6 runs (97 to 102 atoms): 422 to 1,512 s each on 16 vCPUs (AMD EPYC, Intel Xeon).", "r²SCAN response to a field in VASP, 4 runs (97 to 102 atoms): 1,386 to 2,383 s each on 16 vCPUs (AMD EPYC).", "r²SCAN response to a field in VASP (again, by damped steps, as the Born charges had missed their sum rule) (102 atoms): 2,313 s on 16 vCPUs (AMD EPYC).", "r²SCAN+rVV10 force constants in VASP, 4 runs (97 to 102 atoms): 882 to 1,664 s each on 16 vCPUs (AMD EPYC, Intel Xeon).", "r²SCAN+rVV10 elastic constants in VASP, 6 runs (97 to 102 atoms): 1,958 to 2,982 s each on 16 vCPUs (AMD EPYC).", "HSE06 levels in VASP, 4 runs (97 to 102 atoms): 141 to 185 s each on 16 vCPUs (AMD EPYC, Intel Xeon).", "r²SCAN optical spectrum in VASP, 4 runs (97 to 102 atoms): 321 to 1,005 s each on 16 vCPUs (AMD EPYC, Intel Xeon)."]}